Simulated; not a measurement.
{"formula": "In2Ta3Cl9", "space_group": "C2/m", "property": "point defect", "of": {"defect": "O on Cl's site", "site": ["Cl", "4g", 0, 0.2686, 0]}, "method": {"name": "HSE06 supercell at one k-point, with the atoms held where r²SCAN+rVV10 left them after a search in PBEsol, and corrected for its size", "program": "VASP 6.6.1, with our DFT code for the band gap and the permittivities, and pydefect 0.10.1 for the correction"}, "notes": ["Charges from +1 to −1 were calculated, in a supercell of 56 atoms whose images lie 11.1 Å apart. There, at one mean-value k-point, away from Γ, VASP relaxed twelve defect structures with PBEsol, and then, with r²SCAN+rVV10, the best at each charge that the defect held. A relaxation stops, often at its first step in the second functional, once it is predicted to gain under 4 meV more in the first or 8 meV in the second, and that gain is counted. One that runs out of steps may have up to 50 meV left. The size correction (after Kumagai and Oba) uses a static permittivity of 9.7 to 12.4 by axis. Of three sites it is on the one that is lowest at a charge of −1, by 0.05 and 1.06 eV in PBEsol. Its other charges were started only there, and on another site its levels may differ. Of the six sites that Cl has, only three were calculated.", "Only the nearest neighbours are listed, so longer bonds may be left out.", "The remaining notes are on the crystal's structure and ground state.", "The gap of a halide in r²SCAN+rVV10 is typically 25 to 35% too narrow, by our tests.", "With spin–orbit coupling a gap in r²SCAN+rVV10 is usually too narrow, so it needn't be nearer the real one than the gap without."], "caution": "Some of these results are doubtful; see the notes after them.", "values": {"host_band_gap_eV": 1.67, "stable_charges": null, "transition_levels": null}, "structure": {"cell": {"a": 11.067, "b": 14.834, "c": 9.483, "beta": 117.2}, "sites": [["In", "8j", 0.1007, 0.1477, 0.34], ["Ta", "4i", 0.3992, 0, 0.1345], ["Ta", "8j", 0.1274, 0.4035, 0.1417], ["Cl", "4g", 0, 0.2686, 0], ["Cl", "4i", 0.1908, 0, 0.6609], ["Cl", "4i", 0.2698, 0, 0.3022], ["Cl", "8j", 0.033, 0.3838, 0.3294], ["Cl", "8j", 0.2096, 0.2218, 0.6745], ["Cl", "8j", 0.2288, 0.1163, 0.9908]], "relaxed_in": "r²SCAN+rVV10", "starting_structure": "a calculated one from the Materials Project"}, "ground_state": {"method": "r²SCAN+rVV10", "program": "our DFT code", "energy_above_hull_meV_per_atom": 0, "magnetic_order": "none"}, "notes_on_the_results": {"notes": ["VASP then ran HSE06 on two of the defect's structures and on the perfect cell, with the atoms held. Those are the states that were stable in r²SCAN or might become so, and the hybrid hasn't tested any other charge. The valence-band top is the perfect cell's highest level, moved by r²SCAN's step from its k-point to the true top, and the gap of 1.7 eV is HSE06's by our DFT code. These values leave out spin–orbit coupling, which narrows the ground state's gap by 0.12 eV.", "A charge of +1 isn't counted, since its last carriers are probably the band's own, which only so small a cell holds near the defect.", "As the Fermi level rises through the gap, the defect's charge seems to go from +1 to −1. (+1/−1) isn't settled: at a charge of 0, the search for a trapped hole found only one that has at most a quarter of its orbital on any one atom, and whose depth this method can't give. Such a carrier can still be a small polaron that one atom shares with its neighbours. By r²SCAN or r²SCAN+rVV10, with the self-interaction taken out, most that we examined had over two thirds of their orbital on seven atoms. The charge of +1 may not be stable at all, since the state at a charge of 0 may lie lower.", "Counting from the valence-band top, the study from r²SCAN+rVV10's energies, in the same gap, has (+1/−1) unsettled at 0.24 eV. Not all of that study's levels are settled.", "At a charge of −1, it has 2 Ta at 1.97 Å, where Cl had 2 Ta at 2.46 Å, and lies 0.5 Å off the site. At a charge of +1, it has 2 Ta at 1.94 Å, where Cl had 2 Ta at 2.46 Å, and lies 0.5 Å off the site.", "At a charge of +1 a carrier has a wide orbital, which in so small a cell gains up to 0.09 eV too much by exchange with itself, so it may be bound that much less.", "These further numbers aren't settled. By HSE06's own states, at +1 and −1, (+1/−1) lies 0.44 eV above the valence-band top. The energy of a hole in a wide orbital depends on the cell. At its one k-point, the perfect crystal's highest filled level lies 0.10 eV below the valence-band top, and the hole gains up to 0.09 eV by exchange with itself."], "on_the_method": {"known_error": "Only two deep acceptors' levels were checked, which were 0.06 and 0.13 eV deeper than measured."}}, "run_times": {"this_property": ["Our DFT code, r²SCAN single point (28 atoms, 16 k-points): 22 s on 4 vCPUs (AMD EPYC).", "Our DFT code, r²SCAN single point (28 atoms, 60 k-points): 17 s on 16 vCPUs (AMD EPYC).", "Our DFT code, r²SCAN single point with band energies, 2 runs (28 atoms, 16 k-points): 15 s (bands at 15 k-points) and 21 s (bands at 45 k-points) on 16 vCPUs (AMD EPYC).", "Our DFT code, HSE06 single point with band energies (28 atoms, 3×3×3 k-mesh, bands at 3 k-points): 4.2 min on 32 vCPUs (AMD EPYC).", "Our DFT code, r²SCAN single point with band energies (28 atoms, 36 k-points, bands at 4 k-points): 8 s on 16 vCPUs (AMD EPYC).", "Our DFT code, r²SCAN DFPT Γ-point phonons, permittivity and Born charges with their ground state (28 atoms, 36 k-points, further k-points of its own for the field's response): 3.1 min on 16 vCPUs (AMD EPYC).", "pydefect, finite-size charge corrections, 50 runs: 2 to 4 s each on 4 vCPUs, summing to 2.3 min.", "Its runs, timed or not, include those on the perfect crystal, and the semilocal search for the defect's structures."]}}